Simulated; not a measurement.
{"formula": "Y3Ge2", "space_group": "P4/mbm", "property": "orbital make-up of the electronic states", "method": {"name": "r²SCAN, with Löwdin's projections of the states", "program": "our DFT code", "known_error": "In our tests on 61 crystals, our DFT code and VASP agreed within 0.05 eV on a centre and 1 point on a share nine times in ten, but another choice of orbitals often changes a share by 10 to 60% of itself, and typically moves a centre by 0.1 eV, or by 0.3 for an early metal's d and 0.7 for a metal's p."}, "notes": ["Our DFT code projects the states on free atoms' orbitals, made orthogonal by Löwdin's method, and our own script averages over energy, so counts and shares are approximate.", "A shell's centre is the mean energy of the middle 80% of its filled states, over all its element's atoms, and its marks are the means around their 10% and 90% points. Its count includes its share of the bonds, so a formally empty shell has one too.", "Energies are from the Fermi level, and states are counted down to −17 eV. A shell may have gaps between its marks, so its centre is a mean and needn't be a level. Weight in a distant band can pull a mark far out, and the centre too.", "Densities of states are of both spins, and are converged to about 5%, except beside narrow peaks and in dips. Those at the Fermi level are averaged over about 0.1 eV, so beside a steep edge they take in its tail.", "The rest of the states lies in shells that aren't named, such as most elements' outer s, or in no orbital, as between the atoms. Most metals' empty p shells aren't projected on, so their neighbours' counts and shares take in part of that weight.", "The d shell of Y is wide enough to take in part of the neighbours' states, so its weight in the filled states and at the Fermi level can be too high."], "caution": "The crystal's structure or ground state is in some doubt; see the notes after the results.", "structure": {"cell": {"a": 7.587, "c": 4.255}, "sites": [["Y", "2a", 0, 0, 0], ["Y", "4h", 0.1726, 0.6726, 0.5], ["Ge", "4g", 0.376, 0.876, 0]], "relaxed_in": "r²SCAN", "starting_structure": "a calculated one from the Alexandria database"}, "values": {"filled_shells": {"Y 4d": {"electrons_per_atom": 2.0, "centre_eV": -1.8, "lower_mark_eV": -6.2, "upper_mark_eV": -0.4}, "Ge 4s": {"electrons_per_atom": 1.3, "centre_eV": -8.55, "lower_mark_eV": -9.8, "upper_mark_eV": -6.4}, "Ge 4p": {"electrons_per_atom": 3.1, "centre_eV": -2.42, "lower_mark_eV": -4.5, "upper_mark_eV": -1.0}}, "states_at_the_fermi_level_per_eV_per_atom": 0.55, "mean_states_per_eV_per_atom_in_ranges_from_the_fermi_level": {"−1.5 to 0 eV": 0.61, "−0.3 to 0 eV": 0.45, "0 to 0.3 eV": 0.95, "0 to 1.5 eV": 0.65}, "shares_at_the_fermi_level_percent": {"Y 4d": 76, "Ge 4p": 16, "Ge 4s": 1, "the rest": 6}, "states_at_the_fermi_level_per_eV_per_atom_of_its_element": {"Y 4d": 0.69, "Ge 4s": 0.019, "Ge 4p": 0.22}}, "ground_state": {"method": "r²SCAN", "program": "our DFT code", "energy_above_hull_meV_per_atom": 80, "magnetic_order": "ferromagnetic", "kind_of_order_is_decided_in_this_method": false}, "notes_on_the_results": {"notes": ["Within 1.5 eV of the Fermi level the density of states, per eV and atom and averaged over about 0.1 eV, is highest (1.06) at +0.25 eV. It stays above half of that from −0.03 to +0.97 eV. Within 1.5 eV of the Fermi level it is lowest (0.25) at the upper end of that range.", "The remaining notes are on the crystal's structure and ground state.", "The magnetic order is undecided, since a rougher run with opposed spins, which are slight within the atomic spheres, ended near or below parallel spins and wasn't followed up. DFT often gives a metal weak moments that the real one lacks, so this one's may not be real."]}, "run_times": {"this_property": ["Our DFT code, r²SCAN single point with density of states (10 atoms, 200 k-points, 1,296-point k-mesh for the density of states, spin-polarised): 39 s on 16 vCPUs (AMD EPYC)."]}}